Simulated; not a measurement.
{"material": "amorphous SiO₂/largely crystalline HfO₂ with an oxide layer of 75% C and 25% La", "family": "dipole layers between amorphous silica and largely crystalline hafnia", "design": {"dopant": "La", "codopant": "C", "share": 75}, "added_cations_1e14_per_cm2": {"C": 5.44, "La": 1.81}, "method": "Learned potentials made this structure. NEP89 quenched the two films, and PET-MAD relaxed them, and then, with every mass set to 25 u, melted the middle of the stack at 5000 K, held it at 3200 K for 4.5 ps, cooled it to 1400 K in 9 ps and then to 100 K, and relaxed it. r²SCAN at 500 eV (PAW, Γ point, dipole correction) then relaxed it for up to 12 steps, towards 0.12 eV/Å. Atoms tagged 0 stayed where the potentials put them, and those tagged 2 moved as one body. The undoped stacks' and crystalline oxides' values were calculated beforehand in the DFT code, with the same PAW files. A threshold shift is the vacuum step of a blank, which is the same stack with a layer of HfO₂, less this stack's. In trials with C alone, no chain of bonds joined the silica to the hafnia in 12 of 16 cells. The shift of such a cell is that of two separate faces with the oxide between them, and not of a bonded gate stack. About half of the carbon was free CO₂.", "check_against_measurements": "This method missed its check: for six elements, differences between mean shifts were 0.32 V off, where 0.25 was allowed and predicting no change gives 0.44. That supports a large change's direction, and not its size. The other quantities are unchecked.", "limits": "There is no silicon channel, gate metal or fixed charge, and the layer was put at the interface by hand. The potentials have no explicit long-range electrostatics. PET-MAD's energies favour large dipoles more than r²SCAN's do, so it probably exaggerates differences between layers. The slab's free faces can set its gap. The melt's height is fixed by an assumed volume for each oxide, which the added thickness mostly repeats.", "note": "This is one small glass. Its step scatters from glass to glass by 0.6 to 1.2 V, depending on the layer, so only the mean of many is a prediction. A state's shares are as the DFT code divides it among the atoms, and another division would give other shares.", "zero_of_the_shifts": "The blank only adds HfO₂ to HfO₂, which should shift nothing, yet its vacuum step lies 0.26 ± 0.05 V from that of the stack with no layer, for an unknown cause. So the zero of these shifts is unsure by about that much, and those from the blank were mostly more negative than the measured ones.", "r2SCAN": {"vacuum_step_hafnia_less_silica_eV": -1.092, "slab_gap_eV": 4.305, "highest_filled_state_shares": {"Si": 0.0, "O": 0.95, "Hf": 0.01, "La": 0.02, "C": 0.02}, "lowest_empty_state_shares": {"Si": 0.0, "O": 0.39, "Hf": 0.6, "La": 0.0, "C": 0.0}, "threshold_shift_V": -0.304, "largest_force_left_eV_per_angstrom": 0.176, "dopants": {"C": {"effective_coordination_number": 2.48, "oxygen_bond_angstrom": 1.221, "share_of_its_oxygens_on_Si": 0.0, "share_of_its_oxygens_on_Hf": 0.4}, "La": {"effective_coordination_number": 4.18, "oxygen_bond_angstrom": 2.342, "share_of_its_oxygens_on_Si": 0.2, "share_of_its_oxygens_on_Hf": 0.4}}, "Si_O_Si_bridges": 47, "oxygens_on_one_Si": 2, "O_O_bonds": 0}, "structure_from_the_learned_potentials": {"cell_angstrom": [10.5, 10.5, 30.0], "elements": "Si O O Si O O O O O O O O O O Si O O O O Si O Si O Si O O O Si O O Si O Si Si O O O O O Si O O Si Si Si Si Si O O O O O O Si Si O O O Si Si Si Si O O O O O O Si Si O O O O Hf O O Hf Hf O O Hf O O O O O Hf Hf O O Hf Hf O O Hf O O O O O Hf O O O Hf Hf Hf O O Hf O O O Hf O O O O O O O O Hf O Hf Hf Hf Hf O O O O O O O O Hf Hf Hf Hf O O O La O C O C C O C O O C O O La O O O O C O O O O", "tags": "10011111001101001000000010101101100110010001010000011001001111001111100122122122222111111222112121112121222112121222112211221121211122121222111111111111111111111111111", "positions_angstrom": [[5.445, 5.149, 9.857], [6.033, 1.217, 6.273], [3.886, 8.082, 8.589], [3.3, 4.331, 11.739], [1.48, 1.238, 12.28], [0.303, 6.699, 11.694], [9.96, 0.793, 9.866], [6.744, 4.322, 10.483], [4.447, 2.524, 8.0], [1.002, 2.716, 5.236], [3.62, 2.832, 12.317], [8.037, 2.141, 11.387], [8.086, 0.843, 7.959], [1.338, 8.056, 9.656], [3.244, 1.565, 8.529], [6.092, 9.52, 7.805], [1.672, 4.475, 11.658], [9.304, 9.105, 8.008], [6.905, 5.936, 6.002], [1.547, 9.244, 5.84], [5.449, 5.414, 8.252], [9.769, 4.477, 8.469], [0.288, 3.91, 7.369], [2.596, 6.413, 5.963], [6.4, 10.496, 12.575], [10.462, 9.365, 5.561], [8.046, 10.049, 10.333], [6.982, 0.121, 6.975], [4.055, 5.487, 12.648], [4.041, 4.413, 10.277], [2.14, 1.703, 5.851], [9.331, 4.453, 11.585], [4.347, 6.936, 11.889], [4.805, 9.402, 8.776], [7.857, 9.764, 5.907], [8.855, 3.39, 9.228], [2.864, 7.357, 11.459], [8.753, 5.523, 7.779], [1.642, 5.239, 5.365], [2.937, 1.471, 11.667], [5.622, 3.816, 6.101], [9.032, 7.354, 5.944], [8.516, 5.862, 6.215], [8.876, 0.722, 11.161], [4.952, 2.414, 6.449], [0.619, 0.034, 12.98], [9.152, 8.893, 6.373], [4.192, 6.049, 5.944], [2.104, 0.169, 5.299], [2.278, 7.878, 5.258], [9.487, 4.816, 5.354], [2.836, 1.772, 10.072], [1.035, 9.152, 12.183], [5.515, 5.344, 6.616], [2.284, 7.912, 8.34], [5.273, 9.48, 10.309], [2.138, 6.531, 7.518], [2.01, 1.713, 7.487], [8.926, 10.372, 8.957], [1.358, 7.869, 11.269], [0.266, 5.167, 11.164], [8.209, 3.618, 10.69], [3.814, 0.082, 8.367], [1.738, 9.137, 7.444], [0.243, 5.177, 9.555], [9.559, 0.346, 12.56], [5.369, 6.564, 10.67], [3.874, 0.226, 12.088], [5.187, 9.73, 11.908], [0.465, 4.179, 5.779], [3.65, 2.209, 5.502], [4.935, 8.253, 12.623], [7.314, 10.081, 24.697], [2.066, 3.07, 24.715], [7.665, 8.373, 20.616], [2.066, 10.075, 24.702], [4.51, 6.567, 24.764], [2.156, 8.241, 20.572], [5.939, 3.07, 23.223], [9.754, 3.074, 24.761], [7.314, 3.078, 24.691], [0.694, 10.076, 23.231], [9.755, 6.577, 24.754], [2.097, 8.458, 16.204], [3.769, 4.992, 19.096], [8.716, 10.093, 20.7], [6.235, 3.021, 21.007], [4.944, 6.643, 19.644], [10.231, 6.495, 19.276], [2.066, 6.577, 24.713], [4.51, 3.065, 24.758], [0.696, 3.077, 23.24], [2.315, 4.887, 20.61], [1.123, 7.931, 18.973], [10.079, 4.825, 22.945], [7.624, 1.206, 20.714], [2.102, 8.323, 22.751], [1.49, 10.114, 21.024], [6.125, 10.063, 21.015], [0.816, 0.043, 14.564], [7.35, 8.325, 22.746], [7.996, 0.751, 17.183], [10.077, 8.326, 22.939], [0.881, 6.52, 21.086], [2.105, 4.828, 22.758], [8.608, 8.326, 24.328], [3.358, 1.318, 24.336], [7.673, 4.764, 20.538], [1.008, 4.823, 19.039], [7.352, 4.833, 22.742], [2.301, 1.456, 20.608], [4.509, 10.068, 24.761], [9.839, 7.355, 17.055], [9.755, 10.076, 24.754], [8.605, 1.325, 24.325], [7.349, 1.326, 22.739], [3.854, 8.559, 19.488], [6.219, 6.582, 21.154], [10.078, 1.328, 22.941], [4.822, 1.318, 22.939], [4.1, 1.096, 19.715], [8.195, 7.095, 10.148], [4.828, 4.822, 22.948], [3.358, 8.317, 24.337], [6.214, 4.906, 19.196], [5.192, 10.018, 19.071], [8.606, 4.825, 24.328], [4.872, 3.264, 19.409], [5.94, 10.071, 23.228], [0.922, 3.088, 21.061], [1.358, 1.726, 18.88], [3.896, 10.295, 17.233], [2.102, 1.33, 22.751], [4.826, 8.319, 22.946], [8.729, 6.602, 20.722], [7.316, 6.576, 24.707], [9.022, 4.782, 18.968], [0.696, 6.576, 23.236], [5.945, 6.572, 23.233], [3.361, 4.818, 24.341], [10.302, 3.125, 19.212], [6.383, 5.813, 15.795], [4.619, 2.773, 17.451], [6.31, 8.203, 19.113], [1.442, 0.536, 16.719], [6.806, 1.116, 18.845], [4.904, 10.353, 16.413], [7.548, 1.531, 15.534], [1.958, 7.625, 15.404], [4.0, 2.741, 16.301], [8.925, 8.227, 18.81], [9.282, 8.35, 17.563], [3.445, 6.586, 20.993], [6.039, 10.039, 17.018], [8.03, 7.362, 11.265], [9.108, 9.493, 16.961], [3.461, 3.216, 20.855], [6.131, 1.811, 13.862], [4.634, 3.072, 15.262], [7.017, 4.402, 14.068], [2.784, 2.337, 16.253], [9.509, 1.873, 17.761], [6.687, 5.106, 14.94], [4.821, 0.175, 15.224], [8.779, 2.862, 20.557], [1.856, 6.787, 14.62], [7.87, 7.598, 12.386]]}, "structure_after_r2SCAN": {"cell_angstrom": [10.5, 10.5, 30.0], "elements": "Si O O Si O O O O O O O O O O Si O O O O Si O Si O Si O O O Si O O Si O Si Si O O O O O Si O O Si Si Si Si Si O O O O O O Si Si O O O Si Si Si Si O O O O O O Si Si O O O O Hf O O Hf Hf O O Hf O O O O O Hf Hf O O Hf Hf O O Hf O O O O O Hf O O O Hf Hf Hf O O Hf O O O Hf O O O O O O O O Hf O Hf Hf Hf Hf O O O O O O O O Hf Hf Hf Hf O O O La O C O C C O C O O C O O La O O O O C O O O O", "tags": "10011111001101001000000010101101100110010001010000011001001111001111100122122122222111111222112121112121222112121222112211221121211122121222111111111111111111111111111", "positions_angstrom": [[5.462, 5.136, 9.854], [6.033, 1.217, 6.273], [3.886, 8.082, 8.589], [3.315, 4.302, 11.737], [1.485, 1.208, 12.266], [0.336, 6.652, 11.706], [9.957, 0.789, 9.86], [6.768, 4.315, 10.467], [4.447, 2.524, 8.0], [1.002, 2.716, 5.236], [3.622, 2.808, 12.315], [8.039, 2.124, 11.373], [8.086, 0.843, 7.959], [1.32, 8.01, 9.634], [3.244, 1.565, 8.529], [6.092, 9.52, 7.805], [1.691, 4.432, 11.625], [9.304, 9.105, 8.008], [6.905, 5.936, 6.002], [1.547, 9.244, 5.84], [5.449, 5.414, 8.252], [9.769, 4.477, 8.469], [0.288, 3.91, 7.369], [2.596, 6.413, 5.963], [6.448, 10.471, 12.47], [10.462, 9.365, 5.561], [8.047, 10.027, 10.312], [6.982, 0.121, 6.975], [4.044, 5.482, 12.642], [4.071, 4.391, 10.283], [2.14, 1.703, 5.851], [9.352, 4.406, 11.584], [4.357, 6.925, 11.879], [4.805, 9.402, 8.776], [7.857, 9.764, 5.907], [8.866, 3.373, 9.215], [2.88, 7.359, 11.441], [8.753, 5.523, 7.779], [1.642, 5.239, 5.365], [2.953, 1.449, 11.669], [5.622, 3.816, 6.101], [9.032, 7.354, 5.944], [8.516, 5.862, 6.215], [8.867, 0.696, 11.144], [4.952, 2.414, 6.449], [0.619, -0.013, 12.917], [9.152, 8.893, 6.373], [4.192, 6.049, 5.944], [2.104, 0.169, 5.299], [2.278, 7.878, 5.258], [9.487, 4.816, 5.354], [2.842, 1.76, 10.073], [1.009, 9.131, 12.088], [5.515, 5.344, 6.616], [2.284, 7.912, 8.34], [5.278, 9.447, 10.299], [2.138, 6.531, 7.518], [2.01, 1.713, 7.487], [8.928, 10.368, 8.948], [1.361, 7.826, 11.24], [0.283, 5.126, 11.164], [8.225, 3.602, 10.675], [3.814, 0.082, 8.367], [1.738, 9.137, 7.444], [0.236, 5.174, 9.557], [9.552, 0.323, 12.538], [5.39, 6.544, 10.674], [3.873, 0.186, 12.068], [5.19, 9.707, 11.894], [0.465, 4.179, 5.779], [3.65, 2.209, 5.502], [4.955, 8.234, 12.618], [7.705, 9.461, 24.387], [2.457, 2.45, 24.404], [8.042, 7.77, 20.307], [2.458, 9.454, 24.392], [4.901, 5.947, 24.453], [2.523, 7.62, 20.251], [6.33, 2.45, 22.913], [10.145, 2.454, 24.45], [7.705, 2.457, 24.38], [1.085, 9.455, 22.92], [10.146, 5.957, 24.444], [2.076, 7.922, 15.695], [4.147, 4.363, 18.79], [9.114, 9.478, 20.454], [6.627, 2.401, 20.708], [5.316, 6.033, 19.323], [10.594, 5.875, 18.952], [2.457, 5.957, 24.403], [4.901, 2.445, 24.448], [1.087, 2.456, 22.929], [2.693, 4.271, 20.294], [1.506, 7.29, 18.64], [10.47, 4.205, 22.635], [8.021, 0.58, 20.414], [2.494, 7.702, 22.441], [1.869, 9.493, 20.709], [6.521, 9.439, 20.694], [0.824, -0.121, 14.484], [7.742, 7.704, 22.436], [8.343, 0.164, 16.88], [10.468, 7.706, 22.629], [1.258, 5.903, 20.768], [2.496, 4.207, 22.448], [9.0, 7.705, 24.018], [3.749, 0.697, 24.026], [8.047, 4.151, 20.232], [1.374, 4.207, 18.728], [7.743, 4.212, 22.432], [2.698, 0.834, 20.324], [4.9, 9.447, 24.451], [10.08, 6.698, 16.781], [10.146, 9.455, 24.444], [8.996, 0.705, 24.015], [7.74, 0.706, 22.429], [4.228, 7.955, 19.195], [6.595, 5.972, 20.83], [10.469, 0.708, 22.631], [5.214, 0.698, 22.629], [4.485, 0.452, 19.448], [8.27, 7.078, 10.256], [5.219, 4.201, 22.638], [3.749, 7.697, 24.026], [6.594, 4.278, 18.888], [5.561, 9.395, 18.746], [8.997, 4.205, 24.018], [5.254, 2.644, 19.132], [6.331, 9.451, 22.918], [1.304, 2.477, 20.76], [1.766, 1.153, 18.606], [4.194, 9.669, 16.926], [2.493, 0.71, 22.441], [5.217, 7.699, 22.635], [9.102, 5.992, 20.395], [7.707, 5.956, 24.397], [9.387, 4.153, 18.666], [1.088, 5.956, 22.926], [6.336, 5.951, 22.923], [3.752, 4.198, 24.031], [10.674, 2.512, 18.94], [5.858, 5.884, 15.546], [4.922, 2.108, 17.206], [6.692, 7.598, 18.778], [1.767, 0.032, 16.524], [7.196, 0.496, 18.547], [5.196, 9.907, 16.131], [7.881, 1.208, 15.39], [1.719, 6.97, 15.12], [4.235, 2.33, 16.116], [9.316, 7.704, 18.536], [9.562, 7.736, 17.261], [3.822, 5.969, 20.669], [6.348, 9.535, 16.668], [8.072, 7.301, 11.38], [9.333, 8.823, 16.592], [3.844, 2.601, 20.561], [6.431, 1.717, 13.843], [4.824, 2.914, 15.16], [6.878, 4.515, 13.969], [3.038, 1.912, 16.031], [9.901, 1.174, 17.545], [6.35, 5.191, 14.765], [5.1, -0.052, 15.025], [9.162, 2.247, 20.277], [1.421, 6.026, 14.526], [7.881, 7.499, 12.506]]}, "run_times": ["melt and quench of 2 cells with the learned potential PET-MAD, 64 runs (167 atoms): 2,798 to 6,594 s each on 4 vCPUs (AMD EPYC, Intel Xeon).", "r²SCAN relaxation, 121 runs (167 atoms): 194 to 1,022 s each on 16 vCPUs (AMD EPYC, Intel Xeon).", "HSE06 single point, 4 runs (167 atoms): 457 to 934 s each on 16 vCPUs (AMD EPYC, Intel Xeon)."]}